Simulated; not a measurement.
{"formula": "BeCdGe2P4", "space_group": "I-4", "property": "dielectric response", "method": {"name": "r²SCAN perturbation theory, at 0 K", "program": "dft", "known_error": "In our tests against measurements, in r²SCAN, electronic permittivities of main-group and closed-shell compounds were typically 4% too high (65 crystals), and static ones under 20 were 4% off (85, mostly measured at room temperature)."}, "notes": ["In our tests on crystals that have gaps under 1.5 eV and no Pb or Bi, the electronic permittivity was up to 40% off.", "The indices and the reflectance, at normal incidence, hold well below the gap and above the vibrations, and the polarisability is by Clausius and Mossotti's relation. A single permittivity is a mean over directions, and the single index and the reflectance follow from the mean electronic permittivity. The principal indices are listed lowest first, and the birefringence is their spread.", "Tensors have x along a and y in the plane of a and b, and a Born tensor is that of the atom at its site's listed position, with a row for each direction of the field. An element's sites are numbered in the structure's order.", "The listed frequencies are harmonic, at Γ and transverse, with each degenerate set given once. Stability away from Γ wasn't calculated.", "The static permittivity is for a cell that keeps its shape, so it leaves out any part from a piezoelectric strain.", "The remaining notes are on the crystal's structure and ground state.", "The gap in r²SCAN is typically 20 to 30% too narrow, by our tests."], "caution": "Some of these results are doubtful; see the notes after them.", "structure": {"cell": {"a": 5.444, "c": 10.735}, "sites": [["Be", "2a", 0, 0, 0], ["Cd", "2c", 0, 0.5, 0.25], ["Ge", "2b", 0, 0, 0.5], ["Ge", "2d", 0, 0.5, 0.75], ["P", "8g", 0.2247, 0.2538, 0.8854]], "relaxed_in": "r²SCAN", "starting_structure": "a calculated one from the Open Quantum Materials Database"}, "values": {"static_permittivity": 12.1, "electronic_permittivity": 10.4, "ionic_permittivity": 1.75, "refractive_index": 3.22, "principal_refractive_indices": [3.202, 3.202, 3.264], "birefringence": 0.063, "reflectance_below_the_gap": 0.277, "electronic_polarisability_Å3_per_formula_unit": 28.8, "static_permittivity_tensor": [[12.0, 0, 0], [0, 12.0, 0], [0, 0, 12.4]], "electronic_permittivity_tensor": [[10.2, 0, 0], [0, 10.2, 0], [0, 0, 10.7]], "born_charges_e": [{"site": "Be", "mean": 1.37, "tensor": [[1.56, -0.13, 0], [0.13, 1.56, 0], [0, 0, 1.01]]}, {"site": "Cd", "mean": 1.64, "tensor": [[1.65, 0.11, 0], [-0.11, 1.65, 0], [0, 0, 1.63]]}, {"site": "Ge1", "mean": 2.3, "tensor": [[2.35, 0.12, 0], [-0.12, 2.35, 0], [0, 0, 2.2]]}, {"site": "Ge2", "mean": 2.06, "tensor": [[1.89, -0.46, 0], [0.46, 1.89, 0], [0, 0, 2.41]]}, {"site": "P", "mean": -1.84, "tensor": [[-1.99, -0.07, 0.07], [-0.25, -1.74, 0.09], [0.12, -0.08, -1.81]]}], "infrared_active_frequencies_cm-1": [96, 104, 154, 177, 274, 289, 340, 352, 371, 399, 491, 520], "permittivity_that_each_adds": [0.06, 0.0, 0.04, 0.05, 0.17, 0.25, 0.25, 0.13, 0.19, 0.02, 0.46, 0.11], "other_optical_frequencies_cm-1": [303, 330, 360], "highest_polar_longitudinal_frequency_cm-1": 529}, "ground_state": {"method": "r²SCAN", "program": "dft", "energy_above_hull_meV_per_atom": 44, "magnetic_order": "none"}, "notes_on_the_results": {"notes": ["The k-mesh may be coarse for the vibrations. It wasn't refined further, since a small error in their forces would change the static permittivity by under 4%.", "Of the 1.75 that the ions add to the mean permittivity, 0.46 comes from the vibration at 491 cm⁻¹ (kinetic energy 80% Be and 19% P), 0.25 from that at 289 cm⁻¹ (50% P, 32% Ge and 11% Cd) and 0.25 from that at 340 cm⁻¹ (70% P and 24% Ge). The lowest vibration that adds 0.1 or more is at 274 cm⁻¹ (59% P, 20% Ge, 11% Be and 10% Cd), and adds 0.17. The polar vibrations' mean frequency, weighted by what each adds and taken over inverse squares, is 326 cm⁻¹. That leaves out those under 154 cm⁻¹, which together add only 0.07.", "The lowest optical vibration's kinetic energy is 48% Cd, 27% Ge and 23% P, and the highest one's 79% Be and 20% P."]}, "run_times": {"this_property": ["r²SCAN DFPT Γ-point phonons, permittivity and Born charges with their ground state (8 atoms, 5×5×5 k-mesh, further k-points of its own for the field's response): 23 s on 16 vCPUs (AMD EPYC)."]}}